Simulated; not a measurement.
{"formula": "La3Ni2Rh2Si4", "space_group": "Immm", "property": "Bader charges", "method": {"name": "r²SCAN, with Bader's analysis of the density", "program": "our DFT code", "known_error": "In our tests on over 100 crystals, our DFT code's and VASP's mean charges of an element differed by 0.01 e in the median, and by about 0.3 e at most, in perchlorates, where our DFT code's match a calculation with all the electrons."}, "notes": ["Sites are numbered by element in the order of the structure's list, and are given only where an element's atoms differ by 0.05 e or more.", "A Bader charge is not an oxidation state: in a salt it's usually smaller, and in an alloy it also counts how the atoms share the space.", "Our own script averages the atoms' charges, and gives any maximum of the density on a bond between two like atoms of a non-metal or metalloid to those atoms.", "Electrons between the atoms, as in an electride, count as an atom's unless the density has a maximum there."], "values": {"mean_charges_e": {"La": 1.55, "Ni": -0.53, "Rh": -1.21, "Si": -0.29}, "charges_of_unlike_sites_e": {"Si1": -0.47, "Si2": -0.12}, "mean_basin_volumes_Å3": {"La": 20.8, "Ni": 14.6, "Rh": 23.2, "Si": 17.9}}, "structure": {"cell": {"a": 4.132, "b": 4.199, "c": 24.169}, "sites": [["La", "2a", 0, 0, 0], ["La", "4j", 0.5, 0, 0.1494], ["Ni", "4i", 0, 0, 0.2488], ["Rh", "4j", 0.5, 0, 0.3979], ["Si", "4i", 0, 0, 0.4503], ["Si", "4j", 0.5, 0, 0.295]], "relaxed_in": "r²SCAN", "starting_structure": "a calculated one from the Open Quantum Materials Database"}, "ground_state": {"method": "r²SCAN", "program": "our DFT code", "energy_above_hull_meV_per_atom": 49, "magnetic_order": "none"}, "run_times": {"this_property": ["Our DFT code, r²SCAN single point with Bader charges (11 atoms, 384 k-points): 50 s on 4 vCPUs (AMD EPYC)."]}}